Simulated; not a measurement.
{"formula": "Sr6PbO8", "space_group": "Fm-3m", "property": "spin–orbit splittings at the band edges", "method": {"name": "r²SCAN with spin–orbit coupling", "program": "dft", "known_error": "In our tests on 11 semiconductors with no atom heavier than tellurium, r²SCAN's split-off energies were typically 5% under the measured ones (in Carrier and Wei, arXiv:cond-mat/0403409), while its gaps are usually too narrow, and its spin splittings have had only one test against measurement (Sakano et al., arXiv:1205.3005)."}, "notes": ["The bands, and so the gap, were made self-consistent with spin–orbit coupling, with no atom moved.", "The crystal has an inversion, which with time reversal keeps every level twofold, so no band's spins are split.", "The remaining notes are on the crystal's structure and ground state.", "The gap in r²SCAN is typically 20 to 30% too narrow, by our tests."], "values": {"r²SCAN_gap_without_the_coupling_eV": 2.11, "r²SCAN_gap_with_the_coupling_eV": 2.11, "valence_top_at": "X", "conduction_bottom_at": "Γ", "valence_spin_splitting_meV": 0, "valence_spin_splitting_coefficient_α_eV_Å": 0, "conduction_spin_splitting_meV": 0, "conduction_spin_splitting_coefficient_α_eV_Å": 0}, "structure": {"cell": {"a": 10.207}, "sites": [["Sr", "24d", 0, 0.25, 0.25], ["Pb", "4a", 0, 0, 0], ["O", "8c", 0.25, 0.25, 0.25], ["O", "24e", 0.219, 0, 0]], "relaxed_in": "r²SCAN", "starting_structure": "a calculated one from the Alexandria database"}, "ground_state": {"method": "r²SCAN", "program": "dft", "energy_above_hull_meV_per_atom": 18, "magnetic_order": "none"}, "notes_on_the_results": {"notes": ["Without the coupling, neither edge is a threefold level that lies clear of the other bands, so no split-off energy is given."]}, "run_times": {"this_property": ["r²SCAN+SOC single point with band energies (15 atoms, 4×4×4 k-mesh, with a search for the band edges over many further k-points): 13 s on 16 vCPUs (Intel Xeon)."]}}